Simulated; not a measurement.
{"formula": "Sc5HfN4", "space_group": "C2/m", "property": "Bader charges", "method": {"name": "r²SCAN, with Bader's analysis of the density", "program": "our DFT code", "known_error": "In our tests on over 100 crystals, our DFT code's and VASP's mean charges of an element differed by 0.01 e in the median, and by about 0.3 e at most, in perchlorates, where our DFT code's match a calculation with all the electrons."}, "notes": ["A Bader charge is not an oxidation state: in a salt it's usually smaller, and in an alloy it also counts how the atoms share the space.", "Our own script averages the atoms' charges, and gives any maximum of the density on a bond between two like atoms of a non-metal or metalloid to those atoms.", "Electrons between the atoms, as in an electride, count as an atom's unless the density has a maximum there.", "The values leave out spin–orbit coupling."], "caution": "Some of these results are doubtful; see the notes after them.", "values": {"mean_charges_e": {"Sc": null, "Hf": 2.1, "N": -2.02}, "mean_basin_volumes_Å3": {"Sc": 12.2, "Hf": 11.2, "N": 14.2}, "electrons_outside_the_atoms_per_formula_unit": null}, "structure": {"cell": {"a": 13.891, "b": 3.205, "c": 6.457, "beta": 103.43}, "sites": [["Sc", "2a", 0, 0, 0], ["Sc", "4i", 0.3327, 0, 0.6508], ["Sc", "4i", 0.3369, 0, 0.1838], ["Hf", "2c", 0, 0, 0.5], ["N", "4i", 0.1667, 0, 0.5859], ["N", "4i", 0.4998, 0, 0.2518]], "relaxed_in": "r²SCAN", "starting_structure": "a calculated one from the Alexandria database"}, "ground_state": {"method": "r²SCAN", "program": "our DFT code", "energy_above_hull_meV_per_atom": 55, "magnetic_order": "none"}, "notes_on_the_results": {"notes": ["The density has maxima away from the nuclei, whose 1.23 electrons per formula unit belong to no atom.", "Some are so faint that a small change of the density could remove them. Sc has +1.44 e with them and about +1.20 without, so its charge is not settled.", "The basins leave out 8% of the cell, where the density is under 0.001 electrons per bohr³ or belongs to no atom."]}, "run_times": {"this_property": ["Our DFT code, r²SCAN single point with Bader charges (10 atoms, 648 k-points): 9 s on 16 vCPUs (AMD EPYC)."]}}